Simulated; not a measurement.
{"formula": "NaNiF3", "space_group": "Pnma", "property": "band gap", "method": {"name": "HSE06, without phonons or spin–orbit coupling", "program": "dft", "known_error": "In our tests on 44 magnetic insulators of 3d metals, HSE06 missed the measured gap, mostly an edge of absorption, by 0.7 eV on average, and was usually too wide."}, "notes": ["Excitations within a partly filled d shell can absorb light far below this gap.", "Coordinates of k are in the reciprocal axes of the conventional cell.", "The remaining notes are on the crystal's structure and ground state.", "r²SCAN+U can choose the wrong magnetic order, or give one to a crystal that really has none."], "values": {"band_gap_eV": 6.27, "gap_type": "direct", "valence_top_at": "Γ", "conduction_bottom_at": "Γ", "least_direct_gap_eV": 6.27, "sizes_of_the_largest_moments_within_atomic_spheres_μB": {"Ni": 1.75}}, "measured": ["Measured: ordered moment 2 μB (orthorhombic, for Ni, 4.2 K).", "Measured: ordered moment 2.2 μB (perovskite, for Ni, neutron diffraction)."], "structure": {"cell": {"a": 5.539, "b": 7.652, "c": 5.325}, "sites": [["Na", "4c", 0.0622, 0.25, 0.4819], ["Ni", "4a", 0, 0, 0], ["F", "4c", 0.4633, 0.25, 0.6073], ["F", "8d", 0.1997, 0.5557, 0.6954]], "relaxed_in": "r²SCAN+U (U = 2.4 eV on Ni)", "starting_structure": "a measured one from the Crystallography Open Database"}, "ground_state": {"method": "r²SCAN+U", "program": "dft", "energy_above_hull_meV_per_atom": 0, "band_gap_eV": 5.12, "magnetic_order": "antiferromagnetic"}, "notes_on_the_results": {"notes": ["The conduction bands are as low at the zone-boundary point k = (0.5, 0, 0.5), to within 0.01 eV."]}, "run_times": {"this_property": ["HSE06 single point with band energies (20 atoms, 24 k-points, bands at 5 k-points, spin-polarised): 60 s on 16 vCPUs (AMD EPYC)."]}}